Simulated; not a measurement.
{"formula": "MnCl2", "space_group": "R-3m", "property": "relaxed structure and ground state", "method": {"name": "PBE", "program": "VASP 6.6.1", "in_general": "The crystal is relaxed with density functional theory in VASP, a plane-wave PAW code, using PBE, a GGA functional, with spin. DFT starts from a learned potential's guess (PET-MAD or PET-OMat) where that lies near the starting structure, and from the starting structure too where the guess goes far. A few collinear magnetic orders are tried wherever a moment survives, and the relaxation keeps the starting symmetry unless such an order lowers it. All this is at 0 K, for perfectly ordered crystals, without zero-point energy, spin–orbit coupling, a Hubbard U or long-range dispersion forces. VASP gives the energies, forces and stresses, and our own optimiser moves the atoms and the cell, with the stress corrected for the finite cutoff."}, "caution": "Some of these results are doubtful; see the notes after them.", "structure": {"cell": {"a": 3.7, "c": 20.058}, "sites": [["Mn", "3a", 0, 0, 0], ["Cl", "6c", 0, 0, 0.2641]], "relaxed_in": "PBE", "starting_structure": "a calculated one from the Alexandria database", "before_relaxation": {"space_group": "R-3m", "cell": {"a": 3.71, "c": 19.604}, "sites": [["Mn", "3a", 0, 0, 0], ["Cl", "6c", 0, 0, 0.263]]}}, "values": {"volume_Å3_per_atom": 26.43, "density_g_per_cm3": 2.64, "formation_energy_eV_per_atom": -1.107, "band_gap_eV": 2.21, "least_direct_gap_eV": 2.22, "magnetic_order": "antiferromagnetic", "net_spin_moment_μB_per_formula_unit": 0.0, "largest_atomic_spin_moment_μB": 4.36}, "notes_on_the_results": {"notes": ["Relaxed MnCl₂: space group R-3m, 3 atoms in the primitive cell, 26.43 Å³ per atom, 2.64 g/cm³", "Neighbours: Mn has 6 Cl at 2.55 Å [MnCl₆ octahedron, angles 87 to 93°]. Cl has 3 Mn at 2.55 Å. The shortest Mn–Mn distance is 3.70 Å.", "The strongest bonds, judged by their lengths, form layers, and the shortest contact between those is Cl–Cl at 4.46 Å.", "Formation energy: −1.107 eV per atom, from α-Mn (space group I-43m, taken as ferrimagnetic, unlike the real metal) and Cl₂ molecules.", "Magnetism: antiferromagnetic, with no net moment. Spins are opposed in 2/3 of the Mn–Mn pairs at 3.70 Å. The spins form (110) layers 1.9 Å apart, two up and two down. The moments within atomic spheres, whose radii are about 0.4 of each atom's shortest bond and so grow with it, are Mn ±4.36, Cl ±0.03 μB.", "This is the lowest state found from six collinear starts. On the structure relaxed from parallel spins, rougher runs with fewer k-points give the states these energies in meV per Mn, by the share of Mn–Mn pairs that are opposed: this order (2/3 at 3.71 Å, 1/3 at 6.43 Å and 1/3 at 7.08 Å), −15.7; 2/3 at 3.71 Å, 2/3 at 6.43 Å and 1/3 at 7.08 Å, −14.4; 2/3 at 3.71 Å, 2/3 at 6.43 Å and 2/3 at 7.08 Å, −14.1; 1/3 at 3.71 Å, 2/3 at 6.43 Å and 1/6 at 7.08 Å, −9.1; parallel, 0. With each relaxed and with the full k-points, this state lies 16.7 meV per Mn below parallel spins. The list leaves out further states, from −0.3 up.", "By our own fit to the orders' energies, the Mn–Mn pairs at 3.71 Å favour opposed spins, yet this order has 1/3 of them parallel. So a non-collinear order, which this search leaves out, is likely to be lower.", "This order shifts atoms by up to 0.02 Å, which is averaged out in the structure above.", "Band gap (PBE): 2.21 eV, indirect. The least direct gap is 2.22 eV. That is in the zone of the magnetic cell, which is 4 times as large as the crystal's primitive cell and folds its bands."]}, "run_times": {"this_calculation": ["The learned potential PET-OMat, first guess at the structure, which DFT may not use (3 atoms): 12 s on 4 vCPUs (AMD EPYC).", "VASP, PBE single point, 10 runs (spin-polarised, light settings): from 8 s (3 atoms, 64 k-points) to 78 s (12 atoms, 64 k-points) on 16 vCPUs, summing to 3.8 min.", "The learned potential PET-OMat, finite-difference Hessian to precondition DFT's relaxation, 4 runs: from 10 s (3 atoms) to 11 s (6 atoms) on 4 vCPUs (AMD EPYC), summing to 43 s.", "VASP, PBE relaxation, 4 runs (spin-polarised): from 51 s (3 atoms, 64 k-points, 4 steps) to 5.5 min (12 atoms, 64 k-points, 3 steps) on 16 vCPUs, summing to 11 min.", "VASP, PBE single point with band energies (12 atoms, 64 k-points, bands at 115 k-points, spin-polarised): 7.0 min on 16 vCPUs (AMD EPYC).", "Together these used 5.8 vCPU-hours."]}}